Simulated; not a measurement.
{"formula": "Mg3CdO4", "space_group": "Pmmm", "property": "lattice thermal conductivity", "of": {"temperature_K": 600}, "method": {"name": "the phonons' Boltzmann equation with three-phonon, four-phonon and isotope scattering, and wave-like tunnelling between branches, on forces from r²SCAN", "program": "The DFT code, phono3py 4.13 and FourPhonon 1.3, with our own scripts for the force constants", "known_error": "In our test of r²SCAN near 300 K on 7 crystals with such strongly damped phonons, it was typically a factor of 1.4 from the measured value, and mostly too low."}, "notes": ["Mg and Cd are ordered here on sites with like surroundings, over which a real sample may mix them at random. The conductivity is the ordered model's. Scattering by disorder is left out, so the disordered alloy's may be several times lower, above all where it mixes unlike masses.", "The conductivity is a mean over directions, for the perfect lattice as it is at 0 K, whether or not that survives to this temperature.", "The force constants were fitted to the forces in 140 randomly displaced supercells, with Born charges found by perturbation theory with r²SCAN.", "The strongest bonds set the cubic forces' share, which says little of a loosely held atom.", "The carriers' medians are weighted by the heat that each mode carries, and that of the free path needn't be the product of the other two. These medians follow whichever modes still carry the heat, so more scattering can raise them.", "Branches are counted from the lowest at each wavevector.", "The phonons' mesh has 1,309 wavevectors, and a listed mode's share of the heat is that of all its equivalent wavevectors together. The modes nearest Γ also stand for the longer waves that the mesh misses, so their shares, and those of the lowest frequencies, depend on the mesh. The four-phonon rates are sampled at random, so the lifetime and share of a mode that is scattered mostly that way can be far off.", "Tunnelling between branches is in the conductivity, and is left out of the shares of the heat and of the medians.", "An element's sites are numbered in the order in which the structure lists them.", "Wavevectors q are in the reciprocal axes of the conventional cell.", "The remaining notes are on the crystal's structure and ground state.", "The gap in r²SCAN is typically 20 to 30% too narrow, by our tests."], "caution": "Some of these results are doubtful; see the notes after them.", "structure": {"cell": {"a": 3.06, "b": 4.381, "c": 6.207}, "sites": [["Mg", "1a", 0, 0, 0], ["Mg", "2t", 0.5, 0.5, 0.2396], ["Cd", "1c", 0, 0, 0.5], ["O", "1e", 0, 0.5, 0], ["O", "1g", 0, 0.5, 0.5], ["O", "2s", 0.5, 0, 0.2234]], "relaxed_in": "r²SCAN", "starting_structure": "a calculated one from the Open Quantum Materials Database"}, "values": {"conductivity_W_per_m_K": 4.1, "conductivity_by_axis_W_per_m_K": {"a": 5.4, "b": 3.8, "c": 3.1}, "isotopically_pure_conductivity_W_per_m_K": 4.1, "conductivity_in_100_nm_grains_W_per_m_K": 3.2, "conductivity_by_axis_within_one_100_nm_grain_W_per_m_K": {"a": 4.2, "b": 3.0, "c": 2.4}, "frequency_below_which_heat_is_carried_in_100_nm_grains_cm-1": {"50%": 121, "90%": 402}, "percent_of_heat_by_the_lowest_three_branches_in_100_nm_grains": 60, "lattice_thermal_diffusivity_mm2_per_s": 1.1, "isochoric_heat_capacity_MJ_per_m3_K": 3.75, "heat_carriers": {"median_free_path_nm": 9.6, "median_speed_km_per_s": 3.9, "median_lifetime_ps": 2.5, "percent_of_heat_capacity_that_carries_half_the_heat": 0.57}, "frequency_below_which_heat_is_carried_cm-1": {"50%": 87, "90%": 369}, "percent_of_heat_by_frequency_cm-1": {"0 to 50": 28, "50 to 100": 27, "100 to 150": 14, "150 to 200": 6, "200 to 250": 6, "250 to 300": 3, "300 to 350": 4, "350 to 400": 4, "400 to 450": 4, "over 450": 4}, "percent_of_heat_by_branch": {"1": 16, "2": 36, "3": 19, "4": 3, "5": 2, "6": 3, "7 to 24": 21}, "modes_that_carry_the_most_heat": [{"branch": 2, "at": "q = (1/17, 0, 0)", "equivalent_wavevectors": 2, "frequency_cm-1": 30, "speed_km_per_s": 4.6, "lifetime_ps": 89, "percent_of_heat": 7.0}, {"branch": 2, "at": "q = (0, 1/11, 0)", "equivalent_wavevectors": 2, "frequency_cm-1": 32, "speed_km_per_s": 4.4, "lifetime_ps": 58, "percent_of_heat": 4.6}, {"branch": 2, "at": "q = (0, 0, 1/7)", "equivalent_wavevectors": 2, "frequency_cm-1": 36, "speed_km_per_s": 4.6, "lifetime_ps": 36, "percent_of_heat": 3.5}, {"branch": 1, "at": "q = (0, 1/11, 0)", "equivalent_wavevectors": 2, "frequency_cm-1": 32, "speed_km_per_s": 4.5, "lifetime_ps": 40, "percent_of_heat": 3.3}, {"branch": 1, "at": "q = (1/17, 0, 1/7)", "equivalent_wavevectors": 4, "frequency_cm-1": 46, "speed_km_per_s": 4.3, "lifetime_ps": 23, "percent_of_heat": 3.2}, {"branch": 3, "at": "q = (0, 1/11, 1/7)", "equivalent_wavevectors": 4, "frequency_cm-1": 79, "speed_km_per_s": 7.2, "lifetime_ps": 7.2, "percent_of_heat": 2.8}, {"branch": 2, "at": "q = (1/17, 1/11, 1/7)", "equivalent_wavevectors": 8, "frequency_cm-1": 55, "speed_km_per_s": 4.1, "lifetime_ps": 12, "percent_of_heat": 2.5}, {"branch": 2, "at": "q = (1/17, 0, 1/7)", "equivalent_wavevectors": 4, "frequency_cm-1": 46, "speed_km_per_s": 4.3, "lifetime_ps": 18, "percent_of_heat": 2.4}], "heat_capacity_weighted_anharmonic_linewidth_percent_of_frequency": 7.3, "that_linewidth_without_four_phonon_scattering_percent": 4.2, "cubic_forces_at_classical_thermal_displacements_percent_of_harmonic": 20, "four_phonon_percent_of_heat_carrying_phonons_scattering": 18, "tunnelling_percent_of_conductivity": 18}, "ground_state": {"method": "r²SCAN", "program": "dft", "energy_above_hull_meV_per_atom": 83, "magnetic_order": "none"}, "notes_on_the_results": {"notes": ["The conductivity would be 28% higher without four-phonon scattering, and 1% lower in the relaxation-time approximation.", "Our own correction for the longest sound waves, which phono3py's mesh samples poorly, gives 12% of the conductivity.", "The grains' walls are taken to scatter every phonon. The conductivity in grains includes 0.72 W/(m K) of tunnelling, which was calculated again with the walls' scattering added to the modes' widths. The values by axis within one grain include tunnelling.", "Tunnelling isn't calculated again for the mean values without four-phonon scattering and with one isotope of each element, but is held at 0.72 W/(m K).", "By the fitted force constants, the lowest optical mode at Γ is 124 cm⁻¹, moving the atoms mostly along a, with 45% of its kinetic energy on O (40% on O2), 43% on Cd and 12% on Mg; and the lowest mode of the waves that double the cell, at q = (0, 0, 1/2), is 89 cm⁻¹, moving the atoms mostly along a, with 93% of its kinetic energy on Cd. A mode can be low because its atoms are heavy, so these shares needn't show which atom is held most loosely.", "At 600 K its phonons are strongly damped. Heat then also shifts their frequencies, which is left out, and can change the value by a third or more.", "A separate calculation of its harmonic spectrum, by frozen waves, found no imaginary mode at its own wavevectors.", "The remaining notes are on the crystal's structure and ground state.", "Another structure of this formula, one built by analogy with a form of Ca₃CdO₄, in space group Cmmm, lies 6 meV per atom below the crystal."]}, "run_times": {"this_property": ["Drawing of randomly displaced supercells: 1 s on 4 vCPUs (Intel Xeon).", "r²SCAN single point, 142 runs: from 4 s (24 atoms, 12 k-points) to 29 s (40 atoms, 12 k-points) on 4 vCPUs, summing to 26 min.", "r²SCAN single point, 2 runs (40 atoms, 24 k-points): 7 to 10 s each on 16 vCPUs (AMD EPYC).", "r²SCAN DFPT permittivity and Born charges with their ground state (8 atoms, 108 k-points, further k-points of its own for the field's response): 20 s on 4 vCPUs (AMD EPYC).", "phono3py and FourPhonon, phonon Boltzmann transport with three-phonon scattering and randomly sampled four-phonon processes, after a fit of force constants to given forces (8 atoms, 1,309 three-phonon q-points): 3.5 min on 16 vCPUs (AMD EPYC).", "Together these used 2.7 vCPU-hours."]}}